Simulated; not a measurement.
{"material": "A free film of tetragonal (P4₂/nmc) ZrO2 with (112) faces, 8 layers of cations thick, at -3% biaxial strain, bare", "series": ["A free film of tetragonal (P4₂/nmc) ZrO2 with (112) faces, 8 layers of cations thick, bare. What changes is the strain.", "A free film of a compound in the phase tetragonal (P4₂/nmc) with (112) faces, 8 layers of cations thick, at -3% biaxial strain, bare. What changes is the compound.", "A free film of ZrO2 with faces that come from the fluorite cube's {110}, 8 layers of cations thick, at -3% biaxial strain, bare. What changes is the phase and its face."], "method": "Plane-wave PAW DFT in VASP 6.6.1, with static nuclei and a 600 eV cutoff, on a neutral periodic film of Zr16O32 with 14 Å of vacuum and a dipole correction. It was cut from the crystal's r²SCAN+rVV10 structure (indexed on a cell of 3.595, 3.595 and 5.204 Å at 90.0°, 90.0° and 90.0°), with a face of 4.931 × 7.057 Å at 90.0°. Energies are on a 2×1 k-mesh that is shifted off Γ. Levels are on a 2×2 one with Γ, which can miss a band's edge, and so are HSE06's energies, as differences from r²SCAN+rVV10's. One-shot HSE06 is HSE06's energy and levels on r²SCAN+rVV10's orbitals, without self-consistency. There is no vibrational energy, substrate or electrode. The learned potential PET-MAD, with an electrostatic term of ours, relaxed 224 arrangements of a face on 1 cut between the layers of cations, with the inside held, and then 20 whole films. It also relaxed 26 starts made from the forms that like films take at another thickness or strain, in a smaller cell or in a like compound. With steps from PET-MAD, r²SCAN+rVV10 relaxed 4 structures, and this is the lowest that keeps the phase. The others ended -0.16, -0.16 and -0.16 eV from it. No larger cell was searched, and no other phase unless this film or a like one fell into it. Every atom was free, with no symmetry. The other functionals' values are single points on that structure and on its crystal's. By our own marks, a film keeps its phase if at most a twentieth of its middle layers' bonds break, as few are new, and as vectors they lie within 0.3 Å of the crystal's on average, and keep 40% of the differences between their lengths. A bond that moves by over 1.2 Å counts as broken.", "known_errors": ["r²SCAN+rVV10's bare surface energies, as means over Wulff shapes, against 17 measured on oxides, nearly all by calorimetry on powders: 28% off on average (our mark is 25%), and 7 are too large in size; the changes between them are 79% off (mark 50%), and 37 of 49 go the right way. This missed our marks. The measurements disagree too: monoclinic ZrO2 has 3.45 J/m² by its heat of solution (Radha et al., 2009), and 1.93 by that of adsorbing water (Drazin and Castro, 2015).", "r²SCAN+rVV10's shifts of the outer atoms, against 18 from diffraction on TiO2, Al2O3, MgO and ZnO: 64% off on average (our mark is 40%), and 12 are too large in size; 16 of 18 have the right sign. This missed our marks.", "The crystals' ionisation energies in HSE06, one-shot or self-consistent, against 9 from photoemission on oxides and GaN: 7% off on average (our mark is 10%), and 3 are too large in size; the changes between them are 71% off (mark 50%), and 24 of 27 go the right way. This missed our marks.", "A search with twice the effort, from another seed, found a lower form, by over 0.02 J/m², in 0 of 40 bare films that keep their phase. The largest gain was 0.00 J/m², or 0% of their mean surface energy.", "The records give the forms so found, but a film with no such start may have missed as much.", "In PBEsol, Quantum ESPRESSO's energies for each area differ from VASP's by 1.1% on average, in 82 of our bare films.", "On average over the 319 of our bare ZrO2 films that had both, one-shot HSE06 differs from self-consistent HSE06 by 0.2% in the energy for each area, +0.05 eV (+0.6%) in the ionisation energy and +0.12 eV (+2.4%) in the gap."], "doubts": ["Some of these results are doubtful; see the notes after them."], "thickness_at_the_crystal's_density_nm": 1.51, "r²SCAN+rVV10_phase": "Of the 96 bonds that its middle has as cut, it has broken 2, and it has made 0 new. As vectors they lie 0.18 Å from the crystal's, and have 83% of the differences between their lengths. The coordination there is 6.8. So it keeps its phase. It is only metastable, as another film that was found lies 0.16 eV a cell (10 meV per cation) lower in r²SCAN+rVV10, at the same lattice. Of the 96 bonds that that one's middle has as cut, it has broken 10, and it has made 0 new. As vectors they lie 0.35 Å from the crystal's, and have 126% of the differences between their lengths. The coordination there is 6.5. So it has left its phase, as it was cut. Of the compound's crystals that we calculated, each turned and strained to fit, the nearest to its middle is tetragonal (P4₂/nmc), with the atoms a root-mean-square 0.28 Å off, and the next is non-polar orthorhombic (Pbcn), at 0.28 Å. That is no close fit.", "energies": {"about": "The film's energy over that of its crystal under the same strain, for the area of its two faces, so it's their mean.", "surface_energy_J_per_m2": {"r²SCAN+rVV10": 1.859, "r²SCAN": 1.611, "PBEsol": 1.512, "LDA": 1.769, "one-shot HSE06": 1.507, "HSE06": 1.504, "spread_as_percent_of_the_main_value": 19}, "the_compound's_usual_phase": "monoclinic (P2₁/c)", "the_film's_energy_over_that_phase's_crystal_meV_per_cation": {"r²SCAN+rVV10": 629.3, "r²SCAN": 587.3, "PBEsol": 537.8, "LDA": 559.2, "one-shot HSE06": 559.9, "HSE06": 558.1}, "its_own_crystal's_part_of_that_meV_per_cation": {"r²SCAN+rVV10": 124.7, "r²SCAN": 149.9, "PBEsol": 127.3, "LDA": 78.8, "one-shot HSE06": 150.8, "HSE06": 149.9}}, "r²SCAN+rVV10_stress": {"about": "The film's stress beyond its crystal's, as the mean of its two faces. It's positive where a face would shrink, and x is along the cell's first axis.", "surface_stress_N_per_m": {"xx": -1.18, "yy": 8.32, "xy": -0.16}, "the_crystal's_own_GPa": {"xx": -15.0, "yy": -5.7, "xy": 0.02}}, "levels_eV": {"the_top's_vacuum_over_the_bottom's": {"r²SCAN+rVV10": 0.0, "r²SCAN": 0.0, "PBEsol": 0.0, "LDA": 0.0, "HSE06": 0.0}, "about_the_edges": "Against the vacuum beside each face. The film's own edges are its last filled and first empty levels, wherever in the film they lie. The crystal's edges are those of the bulk, placed by the mean potential at the middle layers' cations, so they leave out surface states and confinement.", "the_film's_own_edges": {"r²SCAN+rVV10": {"top": {"ionisation_energy": 5.96, "electron_affinity": 2.52}, "bottom": {"ionisation_energy": 5.96, "electron_affinity": 2.52}, "gap": 3.44}, "one-shot HSE06": {"top": {"ionisation_energy": 6.72, "electron_affinity": 2.06}, "bottom": {"ionisation_energy": 6.71, "electron_affinity": 2.05}, "gap": 4.66}, "HSE06": {"top": {"ionisation_energy": 6.67, "electron_affinity": 2.11}, "bottom": {"ionisation_energy": 6.67, "electron_affinity": 2.11}, "gap": 4.56}}, "the_crystal's_edges": {"r²SCAN+rVV10": {"top": {"ionisation_energy": 7.2, "electron_affinity": 2.56}, "bottom": {"ionisation_energy": 7.2, "electron_affinity": 2.55}, "gap": 4.65}, "one-shot HSE06": {"top": {"ionisation_energy": 7.92, "electron_affinity": 2.07}, "bottom": {"ionisation_energy": 7.91, "electron_affinity": 2.06}, "gap": 5.85}, "HSE06": {"top": {"ionisation_energy": 7.89, "electron_affinity": 2.13}, "bottom": {"ionisation_energy": 7.89, "electron_affinity": 2.13}, "gap": 5.76}}}, "r²SCAN+rVV10_structure": {"about": "Coordinations are Hoppe's effective ones, with their weighted bond lengths. An anion's charge is Bader's, with its hydrogens'. A face's anions are those down to 1.2 Å under its outer layer of cations.", "space_group_within_0.05_A": "P-1", "its_cut_leaves_two_like_faces": true, "the_crystal": {"coordination": 6.6, "bond_A": 2.133, "bader_charge_e": 2.68, "anions": ["8 O on 4 cations at 2.22 Å, -1.34 e"]}, "layers_of_cations_from_the_top": {"coordination": [5.6, 6.4, 7.1, 6.5, 6.5, 7.1, 6.4, 5.6], "bond_A": [2.117, 2.112, 2.163, 2.129, 2.128, 2.163, 2.112, 2.117], "bader_charge_e": [2.61, 2.65, 2.69, 2.68, 2.68, 2.69, 2.65, 2.61]}, "spacings_between_them_A": [1.638, 1.973, 1.908, 1.839, 1.907, 1.972, 1.637], "their_changes_from_the_crystal's_percent": [-13.3, 4.4, 1.0, -2.6, 1.0, 4.4, -13.3], "each_face's_anions_and_any_foreign_ones_inside": {"top": ["1 O on 2 cations at 2.05 Å, -1.25 e", "3 O on 3 cations at 2.14 Å, -1.30 e"], "bottom": ["1 O on 2 cations at 2.05 Å, -1.25 e", "3 O on 3 cations at 2.14 Å, -1.30 e"]}, "cell_A": [[4.931, 0.0, 0.0], [0.0, 7.057, 0.0], [0.0, 0.0, 28.5]], "fractional_positions": {"O": "0.8751 0.0884 0.7540; 0.2986 0.6028 0.7379; 0.8156 0.5672 0.7299; 0.3254 0.0696 0.7217; 0.7768 0.8610 0.6724; 0.7861 0.2927 0.6671; 0.2785 0.3576 0.6648; 0.2675 0.7996 0.6590; 0.7255 0.5902 0.6092; 0.2248 0.0900 0.6048; 0.7301 0.0523 0.5929; 0.2131 0.5589 0.5865; 0.7480 0.3435 0.5394; 0.2452 0.8485 0.5386; 0.7535 0.7940 0.5284; 0.2448 0.2937 0.5269; 0.2591 0.5903 0.4729; 0.7505 0.0900 0.4716; 0.2590 0.0353 0.4613; 0.7558 0.5404 0.4606; 0.2924 0.3248 0.4135; 0.7759 0.8315 0.4071; 0.2816 0.7942 0.3951; 0.7803 0.2937 0.3908; 0.2384 0.0845 0.3410; 0.2279 0.5264 0.3352; 0.7202 0.5911 0.3329; 0.7292 0.0230 0.3276; 0.1811 0.8143 0.2782; 0.6910 0.3167 0.2700; 0.2079 0.2814 0.2622; 0.6315 0.7957 0.2460", "Zr": "0.0446 0.3178 0.7260; 0.0507 0.8394 0.7258; 0.5432 0.5809 0.6781; 0.4935 0.0780 0.6588; 0.9846 0.3291 0.5993; 0.0006 0.8171 0.5990; 0.4862 0.5688 0.5336; 0.5068 0.0707 0.5309; 0.9974 0.8134 0.4692; 0.0179 0.3151 0.4662; 0.5046 0.0665 0.4010; 0.5204 0.5548 0.4005; 0.0125 0.8062 0.3412; 0.9632 0.3032 0.3220; 0.4554 0.0447 0.2742; 0.4624 0.5662 0.2740"}}, "notes_on_the_results": {"doubts": ["No barrier towards the lower film was calculated, so this one may only rest on a shoulder on the way there."]}, "run_times": ["a crystal's r²SCAN+rVV10 relaxation in VASP, with steps from PET-MAD, 10 runs (12 to 24 atoms): 274 to 1,537 s each on 16 vCPUs (AMD EPYC, Intel Xeon).", "a crystal's r²SCAN+rVV10 relaxation in VASP, with steps from PET-MAD, 3 runs (12 atoms): 330 to 579 s each on 8 vCPUs (Intel Xeon).", "a search of the faces with the learned potential PET-MAD, 2 runs (48 atoms): 123 to 230 s each on 16 vCPUs (AMD EPYC, Intel Xeon).", "a film's r²SCAN+rVV10 relaxation in VASP, with steps from PET-MAD, 5 runs (48 atoms): 427 to 2,174 s each on 16 vCPUs (AMD EPYC, Intel Xeon).", "relaxations with the learned potential PET-MAD, 3 runs (48 atoms): 74 to 184 s each on 8 vCPUs (AMD EPYC).", "a film's single points in VASP, in r²SCAN+rVV10, r²SCAN, PBEsol and the LDA, with Bader's charges by critic2 (48 atoms): 1,069 s on 16 vCPUs (AMD EPYC).", "a film's one-shot HSE06 single point in VASP, after one in r²SCAN+rVV10 (48 atoms): 951 s on 16 vCPUs (AMD EPYC).", "a film's HSE06 single point in VASP, after one in r²SCAN+rVV10 (48 atoms): 5,568 s on 32 vCPUs (AMD EPYC).", "a crystal's single points in VASP, in r²SCAN+rVV10, r²SCAN, PBEsol and the LDA, with Bader's charges by critic2, 2 runs (12 atoms): 152 to 156 s each on 8 vCPUs (Intel Xeon).", "a crystal's one-shot HSE06 single point in VASP, after one in r²SCAN+rVV10, 4 runs (12 atoms): 148 to 213 s each on 8 vCPUs (AMD EPYC, Intel Xeon).", "a crystal's HSE06 single point in VASP, after one in r²SCAN+rVV10, 4 runs (12 atoms): 835 to 1,148 s each on 32 vCPUs (AMD EPYC).", "a crystal's single points in VASP, in r²SCAN+rVV10, r²SCAN, PBEsol and the LDA, with Bader's charges by critic2, 2 runs (12 atoms): 155 to 179 s each on 16 vCPUs (AMD EPYC)."]}